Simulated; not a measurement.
{"formula": "In2Te3", "space_group": "Imm2", "property": "the gap in a hybrid that is tuned to an exact condition in this crystal", "method": {"name": "an optimally tuned hybrid, starting from the crystal as relaxed in r²SCAN+rVV10", "program": "Our DFT code; Quantum ESPRESSO 7.5 and the patched development version 8.0dev_s227 for the tuning; Wannier90 4.0.3", "run_in": "an optimally tuned hybrid with spin–orbit coupling", "in_general": "It is a PBE-based variant of Wing et al.'s hybrid (arXiv:2012.03278). Exact exchange has a share 1/ε∞ at long range. At short range it is tuned until removing an electron from a valence Wannier function costs its level's depth. Elements beyond Ni bring spin–orbit coupling. On 16 simple solids' measured cells, ours missed measured gaps by 0.13 eV on average, 0.4 at worst, allowing for omitted zero-point motion. Quantum ESPRESSO gives the energies, Wannier90 the function, pydefect the images' term and our DFT code the bands. Our own scripts find the share and the function's level and spread, and take spin–orbit coupling and off-mesh edges from a simpler hybrid.", "caveats": ["With r²SCAN's permittivity in place of a hybrid's, this version's gaps lay 0.1 eV under the published method's on average in 16 solids, and 0.3 eV under at most.", "The real crystal is zinc blende with a third of its In sites empty, at random or in a large superstructure. This is a small ordered model of it, in Imm2."]}, "notes": ["The crystal as relaxed in r²SCAN+rVV10 was calculated, with no atom moved, in a hybrid based on PBE whose share of exact exchange changes smoothly with the distance between electrons, from one value to another, and is half-way at 1.3 Å. That distance, set by a range parameter of 0.2 per bohr, is held fixed. Quantum ESPRESSO and Wannier90 tuned the share, and our DFT code gave the bands.", "The share at short range was tuned on a Wannier function of the topmost isolated valence bands (7 per formula unit), the one whose mean level was highest in a first trial. Its centre is at Te, and its spread is 3.30 Å²."], "values": {"band_gap_by_the_optimally_tuned_hybrid_in_eV": 1.02, "excess_of_the_least_direct_gap_over_the_band_gap_by_the_optimally_tuned_hybrid_in_eV": 0, "tuned_share_of_exact_exchange_at_short_range_in_%": 29, "spread_of_the_Wannier_function_that_it's_tuned_on_in_Å²": 3.3}, "structure": {"cell": {"a": 4.377, "b": 13.18, "c": 6.246}, "sites": [["In", "4d", 0, 0.16, 0], ["Te", "2a", 0, 0, 0.2784], ["Te", "4d", 0, 0.3502, 0.2086]], "relaxed_in": "r²SCAN+rVV10", "starting_structure": "a calculated one from the Materials Project"}, "notes_on_the_results": {"notes": ["At long range the share is 10.9%, the inverse of the electronic permittivity, which by perturbation theory in r²SCAN is 9.21, the mean of the principal values 9.18, 9.20 and 9.25.", "In exact theory, taking an electron out of the highest filled level costs just that level's depth. A solid's bands are too spread out to show whether a hybrid obeys this, so it is asked of the function. In a cell of 25 atoms, with 0.23 eV added for the hole's periodic images, taking the electron out cost 0.07 eV more than the depth at a share of 24%, and 0.01 eV more than the depth at a share of 28%. A straight line through those gives the tuned share, 29.0%. An error of a tenth in the images' term would move that by 1.7 points.", "Band gap in the tuned hybrid, with spin–orbit coupling: 1.02 eV, direct, at Γ. Without the coupling the band gap is 1.11 eV, and indirect."]}, "run_times": {"this_calculation": ["Our DFT code, r²SCAN DFPT permittivity and Born charges with their ground state (5 atoms, 192 k-points, 2,688-point k-mesh for the field's response in a reduced basis): 13 min on 16 vCPUs (AMD EPYC).", "pydefect, image-charge correction: 2 s on 4 vCPUs (AMD EPYC).", "Our DFT code, PBE-based global hybrid single point (5 atoms, 72 k-points): 27 s on 16 vCPUs (Intel Xeon).", "Our DFT code, PBE-based global hybrid single point with band energies (5 atoms, 72 k-points, bands at 3 k-points): 1.8 min on 16 vCPUs (Intel Xeon).", "Our DFT code, range-separated hybrid single point (5 atoms, 72 k-points): 39 s on 16 vCPUs (Intel Xeon).", "Our DFT code, r²SCAN+SOC single point with band energies (5 atoms, 64 k-points, with a search for the band edges over many further k-points): 39 s on 16 vCPUs (AMD EPYC).", "Our DFT code, PBE-based global hybrid+SOC single point with band energies (5 atoms, 72 k-points, bands at 1 k-point): 8.8 min on 16 vCPUs (Intel Xeon)."]}}